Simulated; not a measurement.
{"formula": "YGa6Al", "space_group": "P4/mmm", "property": "Bader charges", "method": {"name": "r²SCAN, with Bader's analysis of the density", "program": "our DFT code", "known_error": "In our tests on over 100 crystals, our DFT code's and VASP's mean charges of an element differed by 0.01 e in the median, and by about 0.3 e at most, in perchlorates, where our DFT code's match a calculation with all the electrons."}, "notes": ["Sites are numbered by element in the order of the structure's list, and are given only where an element's atoms differ by 0.05 e or more.", "A Bader charge is not an oxidation state: in a salt it's usually smaller, and in an alloy it also counts how the atoms share the space.", "Our own script averages the atoms' charges, and gives any maximum of the density on a bond between two like atoms of a non-metal or metalloid to those atoms.", "Electrons between the atoms, as in an electride, count as an atom's unless the density has a maximum there."], "structure": {"cell": {"a": 6.104, "c": 3.941}, "sites": [["Y", "1a", 0, 0, 0], ["Ga", "2f", 0, 0.5, 0], ["Ga", "4k", 0.2696, 0.2696, 0.5], ["Al", "1c", 0.5, 0.5, 0]], "relaxed_in": "r²SCAN", "starting_structure": "a calculated one from the Alexandria database"}, "values": {"mean_charges_e": {"Y": 1.51, "Ga": -0.38, "Al": 0.8}, "charges_of_unlike_sites_e": {"Ga1": -0.25, "Ga2": -0.45}, "mean_basin_volumes_Å3": {"Y": 15.7, "Ga": 19.7, "Al": 13.2}}, "ground_state": {"method": "r²SCAN", "program": "our DFT code", "energy_above_hull_meV_per_atom": 129, "magnetic_order": "none"}, "run_times": {"this_property": ["Our DFT code, r²SCAN single point with Bader charges (8 atoms, 576 k-points): 16 s on 4 vCPUs (AMD EPYC)."]}}